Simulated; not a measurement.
{"formula": "LaHPo", "space_group": "P-6m2", "property": "point defect", "of": {"defect": "interstitial La"}, "method": {"name": "r²SCAN supercell at one k-point, searched from several starting structures in PBEsol, corrected for its size, and set against HSE06's band edges", "program": "VASP 6.6.1, with our DFT code for the band edges and the permittivity, and pydefect 0.10.1 for the correction", "known_error": "This sort of defect wasn't checked systematically, but donors' levels deeper than 0.1 eV were 0.4 eV from measured ones on average, and anion vacancies' 0.6 eV; formation energies were 0.5 eV off for Schottky and Frenkel pairs, nearly all in halides, and a like calculation of neutral oxygen vacancies was 0.8 eV off."}, "notes": ["Charges from +3 to −3 were calculated, in a supercell of 48 atoms whose images lie 11.4 Å apart. There, at one mean-value k-point, away from Γ, VASP relaxed 19 defect structures with PBEsol, and then, with r²SCAN, the best at each charge that the defect held. A relaxation stops, often at its first step in the second functional, once it is predicted to gain under 4 meV more in the first or 8 meV in the second, and that gain is counted. One that runs out of steps may have up to 50 meV left. The size correction (after Kumagai and Oba) uses a static permittivity of 14.4 to 16.9 by axis.", "H₂ is taken as no richer than at 1000 K and 1 bar, and all else is at 0 K.", "The remaining notes are on the crystal's structure and ground state.", "Nearly all the compounds of Po from which the hull is built are copies of like elements' compounds, so a missing competing phase is likelier than usual.", "Without spin–orbit coupling, the gap in r²SCAN of a compound of Pb, Bi or Po can be far wider than the real one, as it is in PbTe and Bi₂Te₃.", "With spin–orbit coupling a gap in r²SCAN is usually too narrow, so it needn't be nearer the real one than the gap without."], "caution": "Some of these results are doubtful; see the notes after them.", "structure": {"cell": {"a": 4.294, "c": 4.568}, "sites": [["La", "1a", 0, 0, 0], ["H", "1c", "1/3", "2/3", 0], ["Po", "1f", "2/3", "1/3", 0.5]], "relaxed_in": "r²SCAN", "starting_structure": "a guess, made by putting other elements into another crystal's structure, with its cell estimated from like compounds, by learned potentials and a fit to DFT's volumes"}, "values": {"host_band_gap_eV": 2.23, "stable_charges": [3, 2], "further_charges_may_be_stable": true, "transition_levels": [{"charges": "+3/+2", "above_valence_band_eV": null, "below_conduction_band_eV": null}], "formation_energy_with_fermi_level_at_valence_band_top_eV": {"+3": 0.22, "+2": null}, "formation_energy_with_fermi_level_in_mid_gap_eV": null, "growth_for_these_energies": {"favours_the_defect": "most", "chemical_potentials_from_elements_at_0_K_eV": {"La": -0.39}, "in_equilibrium_with": ["solid LaH₂ from the Materials Project", "solid LaPo (structure by analogy)"]}, "opposite_growth": {"chemical_potentials_from_elements_at_0_K_eV": {"La": -1.67}, "in_equilibrium_with": ["H₂ gas at 1000 K and 1 bar", "solid La₂Po₃ (structure by analogy)"], "adds_to_formation_energy_eV": 1.27}, "unpaired_electrons": {"+3": 0, "+2": 1}}, "ground_state": {"method": "r²SCAN", "program": "our DFT code", "energy_above_hull_meV_per_atom": 0, "magnetic_order": "none"}, "notes_on_the_results": {"notes": ["Aligned by the mean electrostatic potential, HSE06's valence-band top lies 0.19 eV below r²SCAN's, and its conduction-band bottom 0.09 eV above r²SCAN's, whose gap is 1.95 eV with the supercell's settings. These values leave out spin–orbit coupling, which narrows the ground state's gap by 0.59 eV. Unless it is said below, a deep level stays put while those edges move, so its depth changes by that edge's shift.", "At a charge of +3, it has 2 H at 2.27 Å and 3 Po at 2.91 Å. At a charge of +2, with one unpaired electron and 46% of the atoms' spin on one La, it has 2 H at 2.29 Å and 3 Po at 2.91 to 2.96 Å. At a charge of +1, with two unpaired electrons and 44% of the atoms' spin on one La, it has 2 H at 2.32 Å and 3 Po at 2.96 Å. At a charge of −1, it has 2 H at 2.12 to 2.61 Å and 3 Po at 3.02 Å.", "From its element at 0 K, whatever else that would form, it costs 0.39 eV less.", "The following capture's numbers are only for information, and aren't settled, since the energy of one of its two charges isn't. At a charge of +3 the defect can capture an electron from the conduction-band bottom, which frees 1.12 eV. The atoms then move, by 1.8 amu^½ Å in mass-weighted distance, and give 0.17 eV to phonons, so the emission peaks at 0.95 eV. Of that relaxation, 0.06 eV is the correction for the cell's size, mostly for the ions' polarisation beyond it. The motion and its forces are only those within the cell. By the forces that set off that motion, the phonons' mean energy is 58 meV, and so the Huang–Rhys factor is 2.9. That makes the band 0.23 eV wide at half its height in the cold, and 0.26 eV at 300 K. The two states' parabolas cross 1.3 eV up, which is the classical barrier to capture without light. Any error in HSE06's gap passes into these energies.", "Where La has a partly filled d or f shell, its levels are less sure, since r²SCAN misplaces such a shell. Much of the conduction-band bottom lies on La, whose 4f levels r²SCAN misplaces, so the defect's levels are less sure than usual.", "At a charge of +2 the electron settles on La, whose empty 4f levels r²SCAN puts too low, so that charge's energy and levels aren't settled. At a charge of +1 the electron settles on La, whose empty 4f levels r²SCAN puts too low, so that charge's energy and levels aren't settled. Whether a charge more negative than +2 is stable isn't known, since that turns on an energy that this method can't give.", "These numbers aren't settled, and are only for information. With the Fermi level at the valence-band top, the formation energy came out at 1.34 eV at a charge of +2, 2.80 eV at +1, 4.90 eV at 0, 7.00 eV at −1, 9.73 eV at −2 and 13.93 eV at −3. Counted from the valence-band top, the runs put the level (+3/+2) at 1.12 eV, the level (+2/+1) at 1.46 eV and the level (+1/−1) at 2.10 eV. In mid-gap the formation energy came out at 3.57 eV.", "The size correction reaches 2.1 eV, so the energy at a charge of +3 is less sure. Each charge's spin was chosen at a k-point that splits degenerate levels, and in PBEsol unless another came close there, so a higher one may be the true one. Only its likeliest places were calculated, so a lower one may have been missed. Only the nearest neighbours are listed, so longer bonds may be left out."]}, "run_times": {"this_property": ["Our DFT code, r²SCAN single point (3 atoms, 135 k-points): 2 s on 4 vCPUs (Intel Xeon).", "Our DFT code, HSE06 single point with band energies (3 atoms, 135 k-points, bands at 4 k-points): 14 s on 16 vCPUs (AMD EPYC).", "Our DFT code, r²SCAN single point with band energies (3 atoms, 7×7×7 k-mesh, bands at 4 k-points): 3 s on 4 vCPUs (AMD EPYC).", "Our DFT code, r²SCAN DFPT Γ-point phonons, permittivity and Born charges with their ground state (3 atoms, 294 k-points, 384-point k-mesh for the field's response in a reduced basis, 1,440-point k-mesh for the sum of the electric susceptibility): 73 s on 4 vCPUs (AMD EPYC).", "pydefect, finite-size charge corrections, 25 runs: 2 to 3 s each on 4 vCPUs, summing to 62 s.", "Its runs, timed or not, include those on the perfect crystal, and any on an element, but not those behind its hull of competing phases."]}}